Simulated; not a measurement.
{"formula": "Cu3Co4O12", "space_group": "Im-3", "property": "electric field gradients and quadrupole couplings", "method": {"name": "r²SCAN+U (U = 2.3 eV on Co)", "program": "dft", "known_error": "In our tests on 74 crystals, none a known magnet or with a U, 83 quadrupole couplings lay typically 10% from the measured ones, but small ones can be far off, and in four salts with nearly degenerate d orbitals Fe's Mössbauer splittings were mostly 1.6 to 3 times too large."}, "notes": ["The gradients are for atoms at rest. Vzz is the tensor's principal value of largest size. A coupling is the size of eQVzz/h, for the isotope's tabulated quadrupole moment Q (Stone, IAEA, INDC(NDS)-0833, 2021).", "The gradients are those of the magnetic state, whose order, uneven filling of the orbitals or slight distortion can give a site a gradient or an asymmetry that the structure's symmetry forbids. Where it makes a site's atoms differ, the largest is given. An NQR line leaves out the hyperfine field of that order, which would split it.", "The remaining notes are on the crystal's structure and ground state.", "r²SCAN binds monovalent Cu in oxides too weakly against divalent Cu and the metal, by about 0.1 eV for each Cu atom in our test against measurement. So it makes Cu₂O unstable against CuO and Cu, though the real one is stable.", "r²SCAN+U can choose the wrong magnetic order, or give one to a crystal that really has none."], "caution": "Some of these results are doubtful; see the notes after them.", "structure": {"cell": {"a": 7.007}, "sites": [["Cu", "6b", 0, 0.5, 0.5], ["Co", "8c", 0.25, 0.25, 0.25], ["O", "24g", 0, 0.1802, 0.3143]], "relaxed_in": "r²SCAN+U (U = 2.3 eV on Co)", "starting_structure": "a calculated one from the Materials Project"}, "values": {"sites": {"Cu": {"Vzz_1e21_V_per_m2": -12.8, "asymmetry": 0.01, "Vzz_axis": "along ⟨100⟩", "isotope": "63Cu", "quadrupole_coupling_size_MHz": 67.9, "highest_NQR_line_MHz": 33.9}, "Co": {"Vzz_1e21_V_per_m2": 0.95, "asymmetry": 0.0, "isotope": "59Co", "quadrupole_coupling_size_MHz": 9.68, "highest_NQR_line_MHz": 2.07}, "O": {"Vzz_1e21_V_per_m2": -11.0, "asymmetry": 0.0, "isotope": "17O", "quadrupole_coupling_size_MHz": 6.83, "highest_NQR_line_MHz": 2.05}}}, "ground_state": {"method": "r²SCAN+U", "program": "dft", "energy_above_hull_meV_per_atom": 146, "magnetic_order": "ferromagnetic"}, "notes_on_the_results": {"notes": ["Among the atoms of Cu, Vzz lies along 3 different directions.", "By Löwdin's projections, Cu's d orbitals hold 9.12 electrons, and dxy + dx²−y² − (dxz + dyz)/2 − dz² is −0.71, with z along the axis of Vzz. These counts move charge from anions to cations, so they compare only between sites with like neighbours, and to about 0.03 electron. A positive imbalance makes Vzz more positive, but uneven p orbitals, which aren't counted, often outweigh it.", "At Co and O, a coarser mesh of k-points may change the gradient by up to a quarter, or by 0.04 × 10²¹ V/m² where it is small.", "The remaining notes are on the crystal's structure and ground state.", "The crystal's relaxation began in space group C2/m with 19 atoms in the primitive cell, and ended within 0.03 Å of the higher symmetry of space group Im-3.", "One compound that might be among its lowest competing phases, Cu₅Co₁₉O₃₂ (structure by analogy, space group R3m, with 56 atoms in its primitive cell), went uncalculated, so the energy above the hull may be too low.", "The Co ions lie on a symmetry axis and, by a rough count from the net moment, may have their d level partly filled. Uniform strains that split it led to no clearly lower state, but no run started from a Jahn–Teller distortion that alternates from ion to ion. So r²SCAN+U could have missed a gap that needs such a distortion, or an order of the orbitals or charges.", "The electrons with a U may settle in several states, and this is the lowest that a search found in this cell.", "The crystal comes out as a metal with its U, which suits insulators: a U favours moments, and an order of charges or orbitals that would open a gap can be missed."]}, "run_times": {"this_property": ["r²SCAN+U single point with electric field gradients, 2 runs (19 atoms, spin-polarised): 18 s (8×8×8 k-mesh) and 30 s (11×11×11 k-mesh) on 16 vCPUs (AMD EPYC).", "r²SCAN+U single point (19 atoms, 8×8×8 k-mesh, spin-polarised): 29 s on 16 vCPUs (AMD EPYC).", "Together these used 21 vCPU-minutes."]}}